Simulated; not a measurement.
{"formula": "LaS2", "space_group": "Pnma", "property": "doping limits", "method": {"name": "r²SCAN supercells of the charged native defects, at one k-point, corrected for their size, and set against HSE06's band edges", "program": "VASP 6.6.1, with our DFT code for the band edges and the permittivity, and pydefect 0.10.1 for the correction", "known_error": "Where two crystals' limits differed by 0.75 eV or more, the one with the lower value had reached the higher measured carrier density in 26 of 26 p-type pairs, mostly against three oxides, and 36 of 47 n-type ones, and in wide gaps the limits can be too hopeful by 0.7 eV or more."}, "notes": ["The limits are from vacancies of La and S; the vacancy of a whole S₂ group; interstitial La and S; the antisites La on S and S on La. Net charges are in brackets, with any spin. The elements' usual charges are no guide here, so each is taken with its electrons paired at growing charges of both signs, up to one that is too great for it, and beyond 4 only as far as its ions' full charges lead. One that involves only La keeps its usual charge, though. Unpaired electrons are tried where one of those states has a level for them. A listed state needn't be the defect's stable one anywhere in the gap, and at a high charge may include carriers that the host traps beside it. A defect that rebuilds its bonds in a way that wasn't calculated may cost less, which would make a limit too hopeful. No group was calculated as an interstitial. The supercell has 96 atoms, and its images lie 11.7 Å apart. There, at one mean-value k-point, away from Γ, VASP relaxed 90 defect structures with PBEsol, and then, with r²SCAN, each defect's best at each charge that it held. A relaxation stops, often at its first step in the second functional, once it is predicted to gain under 4 meV more in the first or 8 meV in the second, and that gain is counted. One that runs out of steps may have up to 50 meV left. The size correction (after Kumagai and Oba) uses a static permittivity of 16.3 to 19.6 by axis.", "A limit is the Fermi level at which the first of these native defects costs nothing, and says nothing of whether a dopant dissolves or is shallow."], "values": {"host_band_gap_eV": 1.3, "p_type_limit_above_valence_band_eV": -0.19, "n_type_limit_below_conduction_band_eV": -0.19, "growth_for_these_limits": "the best for each doping"}, "structure": {"cell": {"a": 8.185, "b": 16.42, "c": 4.165}, "sites": [["La", "8d", 0.1301, 0.1116, 0.2161], ["S", "4c", 0.0995, 0.25, 0.6591], ["S", "4c", 0.3939, 0.25, 0.1432], ["S", "8d", 0.1255, 0.5672, 0.2378]], "relaxed_in": "r²SCAN", "starting_structure": "a calculated one from the Materials Project"}, "ground_state": {"method": "r²SCAN", "program": "our DFT code", "energy_above_hull_meV_per_atom": 0, "magnetic_order": "none"}, "notes_on_the_results": {"notes": ["Aligned by the mean electrostatic potential, HSE06's valence-band top lies 0.34 eV below r²SCAN's, and its conduction-band bottom 0.03 eV above r²SCAN's, whose gap is 0.93 eV with the supercell's settings. The chemical potentials are bounded by the crystal's competing phases, calculated in our DFT code with r²SCAN at 0 K. Any lower form of its own formula is ignored.", "p-type limit: −0.19 eV, counted from the valence-band top into the gap, and so inside the band. Only with the Fermi level there would the S vacancy (2+) cost nothing. By HSE06's edges that is too near the edge to tell whether p-type doping is hindered. This is in the growth that favours p-type doping most, with chemical potentials, counted from the elements at 0 K, of −6.45 eV for La and 0.00 eV for S, in equilibrium with elemental S.", "In that growth, with the Fermi level at the valence-band top, the formation energies, in the order in which the donors would pin it, are 0.37 eV for the S vacancy (2+), 0.86 eV for the S₂ vacancy (2+), 2.28 eV for S on La (3+), 3.14 eV for interstitial S (4+), 4.01 eV for La on S (5+), 1.66 eV for interstitial S (2+), 2.84 eV for interstitial S (3+, spin 1/2), 2.04 eV for S on La (2+, spin 1/2), 4.08 eV for La on S (4+, spin 1/2), 3.33 eV for interstitial La (3+), 3.44 eV for La on S (3+), 2.15 eV for interstitial S (+, spin 1/2), 4.67 eV for La on S (2+, spin 1/2), 2.40 eV for S on La (+, spin 1) and 6.02 eV for La on S (+). Where a defect costs more at a greater charge, by these energies it never takes that charge with the Fermi level in the gap. For a lower form of La on S (3+) there is only a rough estimate from PBEsol, by which it would pin the Fermi level later. Around the S vacancy (2+), its nearest S (at first 2.10 Å away) moves about 0.8 Å outwards, and two S have formed a bond of 2.08 Å.", "n-type limit: −0.19 eV, counted from the conduction-band bottom into the gap, and so inside the band. Only with the Fermi level there would the La vacancy (3−) cost nothing. By HSE06's edges that is too near the edge to tell whether n-type doping is hindered. This is in the growth that favours n-type doping most, with chemical potentials, counted from the elements at 0 K, of −5.84 eV for La and −0.30 eV for S, in equilibrium with solid La₁₀S₁₉ from the Materials Project.", "In that growth, with the Fermi level at the conduction-band bottom, the formation energies, in the order in which the acceptors would pin it, are 0.56 eV for the La vacancy (3−), 1.21 eV for the La vacancy (2−, spin 1/2), 2.16 eV for S on La (3−), 2.16 eV for S on La (2−, spin 1/2), 2.97 eV for interstitial S (2−) and 2.20 eV for S on La (−). Around the La vacancy (3−), its 9 nearest S (at first 2.91 to 3.26 Å away) move by up to 0.2 Å outwards.", "The S vacancy (4+), the S vacancy (3+), the S₂ vacancy (4+) and the S₂ vacancy (3+) are left out, since each doesn't hold that charge here, and takes electrons from the valence band or from distant atoms. Interstitial La (2+), the S vacancy (2−), the S vacancy (−), the S₂ vacancy (2−), the S₂ vacancy (−), interstitial S (4−), interstitial S (−), interstitial S (3−), La on S (−), S on La (5−) and S on La (4−) are left out, since each doesn't hold that charge here, and gives electrons to the conduction band or to distant atoms. Whether a defect holds a charge was tested only in PBEsol or r²SCAN, so a state that is left out might be held with the Fermi level between r²SCAN's band edge and HSE06's. The p-type limit lies beyond r²SCAN's own band edge, so such a state could pin the Fermi level sooner. A hole or an electron in a wide orbital that is made of a band's own states is taken to move with that band's edge from r²SCAN to HSE06. The formation energies above include that change, which is 0.07 eV for La on S (+), 0.03 eV for La on S (2+, spin 1/2), 0.34 eV for La on S (4+, spin 1/2) and 0.34 eV for S on La (+, spin 1).", "The remaining notes are on the crystal's structure and ground state.", "The crystal's relaxation began in space group Pna2_1 with 24 atoms in the primitive cell, and ended within 0.03 Å of the higher symmetry of space group Pnma.", "At its size, the gap in r²SCAN is typically 20 to 40% too narrow, by our tests, and can be under half the real one."]}, "run_times": {"this_property": ["Our DFT code, r²SCAN single point (24 atoms, 16 k-points): 20 s on 4 vCPUs (AMD EPYC).", "Our DFT code, HSE06 single point with band energies (24 atoms, 30 k-points, bands at 1 k-point): 3.4 min on 32 vCPUs (AMD EPYC).", "Our DFT code, r²SCAN single point with band energies (24 atoms, 32 k-points, bands at 4 k-points): 36 s on 4 vCPUs (AMD EPYC).", "Our DFT code, r²SCAN DFPT Γ-point phonons, permittivity and Born charges with their ground state (24 atoms, 40 k-points, further k-points of its own for the field's response): 2.6 min on 16 vCPUs (AMD EPYC).", "pydefect, finite-size charge corrections, 112 runs: 2 to 5 s each on 4 vCPUs, summing to 4.5 min.", "Its runs, timed or not, include those on the perfect crystal, and any on an element, but not those behind its hull of competing phases."]}}